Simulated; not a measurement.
{"formula": "Sc3CoGe2", "space_group": "Pnma", "property": "magnetic ground state among collinear orders", "method": {"name": "r²SCAN", "program": "dft", "known_error": "On metals of V to Ni other than oxides and halides in our tests, it told rightly whether a magnet has a net moment or is an antiferromagnet in 82 of 96, made strong magnets' net moments 14% too large on average, and gave moments to 13 of 22 that have no magnetic order. Its competing phases and elements may have used any of our builds. Put on one zero, their energies agreed within 0.13 meV per atom in nine of ten, but about one magnetic run in fifty ended in another state."}, "notes": ["The moments are spins alone, and a site's is that within a sphere whose radius is about 0.4 of its atom's shortest bond.", "A label such as Sc1 counts that element's sites, in the structure's order.", "Moments that are too large can reverse the polarisation's sign, as they do in iron.", "r²SCAN puts the magnetic metals Cr, Fe and Co too low in energy beside many of their compounds, so one that has been made can seem unstable, most of all where that element is among its competing phases.", "In our tests r²SCAN made most magnetic metals' net moments too large, a few by over half. A weak moment can be several times too large, and even a large one may not be real."], "caution": "Some of these results are doubtful; see the notes after them.", "values": {"magnetic_order": "ferrimagnetic", "kind_of_order_is_decided_in_this_method": false, "net_moment_μB_per_formula_unit": 0.22, "magnetisation_T": 0.023, "site_moments_μB": {"Sc1": -0.07, "Sc2": -0.19, "Sc3": -0.14, "Co": 0.99}, "spin_polarisation_at_fermi_level_percent": -17, "list_of_orders": [{"order": "parallel spins on Co", "energy_meV_per_magnetic_atom": 0}, {"order": "spins opposed in none of the Co–Co pairs at 4.05 Å, none at 4.13 Å and half at 6.02 Å", "energy_meV_per_magnetic_atom": 1.0}, {"order": "spins opposed in none of the Co–Co pairs at 4.05 Å, all at 4.13 Å and none at 6.02 Å", "energy_meV_per_magnetic_atom": 2.1}, {"order": "spins opposed in none of the Co–Co pairs at 4.05 Å, half at 4.13 Å and half at 6.02 Å", "energy_meV_per_magnetic_atom": 4.9}, {"order": "spins opposed in all of the Co–Co pairs at 4.05 Å, half at 4.13 Å and none at 6.02 Å", "energy_meV_per_magnetic_atom": 8.9}]}, "structure": {"cell": {"a": 10.823, "b": 4.046, "c": 10.054}, "sites": [["Sc", "4c", 0.0511, 0.25, 0.1345], ["Sc", "4c", 0.231, 0.25, 0.8035], ["Sc", "4c", 0.3672, 0.25, 0.0653], ["Co", "4c", 0.1246, 0.25, 0.3816], ["Ge", "4c", 0.316, 0.25, 0.5043], ["Ge", "4c", 0.4935, 0.25, 0.8236]], "relaxed_in": "r²SCAN", "starting_structure": "a calculated one from the Alexandria database"}, "ground_state": {"method": "r²SCAN", "program": "dft", "energy_above_hull_meV_per_atom": 44}, "notes_on_the_results": {"notes": ["By their coarse meshes of k-points, the list's energies can be several meV off.", "The polarisation is averaged over about 0.1 eV, and is negative since it favours the minority spin.", "The magnetic order is undecided, since the lowest states are too close to rank with confidence. The values are for one of them. The sites' moments are largely cancelled by an opposed spin that is spread over the other atoms and between them.", "This is the lowest state found from 12 collinear starts. The list's distances and energies, per Co, are from rougher runs with fewer k-points, on the structure relaxed from parallel spins. With the two compared states relaxed and with the full k-points, the best other state whose large spins aren't parallel lies 0.9 meV per Co higher. The list leaves out further states, from +8.1 up."]}}